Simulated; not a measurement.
{"compound": "C4H11ClSi", "formula": "C4H11ClSi", "g_per_mol": 122.7, "smiles": "C[Si](C)(C)CCl", "crystal": "The start is a measured structure (at 160 K, Fraser and Parsons, 2004, doi:10.1107/S1600536804005276; COD 2203530). As it's used here, it's in Pna2_1 and is made of molecules, with 4 C4H11ClSi in a primitive cell.", "method": "Plane-wave PAW DFT in VASP 6.6.1, at 520 eV, without spin–orbit coupling. rev-vdW-DF2 relaxed the crystal, with its cell and in its starting symmetry unless a mode at Γ proved clearly unstable, and the free molecule. r²SCAN-D4, r²SCAN+rVV10 and, in all but the dearest crystals, PBE0-D4 are single points on those structures. The compound is taken to stay this crystal and to evaporate whole: melting, other crystal forms, the loss of a ligand and decomposition weren't calculated, so a value doesn't show that it can be sublimed. Each molecule is in a cube that keeps it over 9 Å from its images, with a dipole correction. The crystal's k-mesh is 3×2×2 for its energies, in a primitive cell of 6.3×8.3×13.7 Å. PBE0's exact exchange is cut off at 7 Å in both phases. No larger or smaller molecule was tried in the vapour. Every method shares rev-vdW-DF2's harmonic vibrations. The crystal has no thermal expansion or disorder, which overstates the entropy of sublimation and the pressure. The gas is ideal, with one conformer and any mirror image. Above its melting point the real pressure is the liquid's, which is lower. The vibrations come from finite differences, of 0.015 Å in the gas and 0.015 Å in the crystal, in a cell of 136 atoms at one k-point, with Phonopy and no dipole–dipole correction. Imaginary modes count as real, and none as under 8 cm⁻¹. By our own approximation, each group that can turn has a weak further spring, so that its entropy tends to a free rotor's and doesn't grow without limit.", "known_errors": ["In a check against measurements, rev-vdW-DF2 met our marks for enthalpies and temperatures, but missed our mark for changes between like compounds. They're mostly halides, carbonyls, cyclopentadienyls and β-diketonates, with no amide or alkoxide. Some vibrations, single points and gases' shapes were redone after its first scores.", "On 69 measured crystals the enthalpy's mean error was 13% in rev-vdW-DF2, 13% in r²SCAN-D4, 19% in r²SCAN+rVV10 and 11% in PBE0-D4, with biases of +8%, +3%, +17% and +3%. Part of that is the measurements', as two of one compound differ by 13% on average, in the 39 that have several. In rev-vdW-DF2 the change between 92 like pairs was off by 14 kJ/mol (81% of its mean size), with the right sign in 40 of the 53 changes of 10 kJ/mol or more.", "On 29, the kelvins at which a measured pressure is reached were off by 8%, 12%, 8% and 12%, in that order of methods, and the pressures by a mean 1.0, 1.6, 1.0 and 1.7 powers of ten. For the 16 metal-organics, hypothetical packings included, log10 of the calculated pressure over the measured one averaged +1.2, +1.9, +0.1 and +2.4, and 9 M(acac)3's entropies of sublimation were 12 to 20% too high, which r²SCAN+rVV10's high enthalpies offset.", "Hypothetical packings were off by 24% in 25 enthalpies and 15% in 6 temperatures, in rev-vdW-DF2. The worst temperature, ZrBr4's, was off by -44%.", "A second DFT program, our DFT code, repeated 44 early crystals' static energies on the same structures. It differed by a mean 1.5% in r²SCAN+rVV10, but was always lower in rev-vdW-DF2: by 4 to 7% for compounds with carbon, and by up to 18% for halides.", "In small crystals, 680 eV (six tested) or finer grids (five) moved the static energies by 0.6% at most. Another 3 Å on the least vacuum and the mesh's least repeat (eleven) moved them by up to 0.3%, or 2% in SbI3. A larger cell for the vibrations moved six crystals' entropies by up to 1.6%, and their lowest optical modes by up to 7%, but in 39 whose first cell had forces of over 0.04 eV/Å it moved the entropy by up to 6%, and in 17 of those a low mode by 10 to 58%. ", "For a random 30 early molecules of over 35 atoms, a longer search of the gas's shapes, from another seed, gained at most 0.6 kJ/mol (0.3% of the static energy). "], "spin": {"net_unpaired_electrons": "0", "about": "No other spin of the crystal's own molecule was calculated."}, "sublimation": [{"change": "C4H11ClSi, crystal → C4H11ClSi, gas", "static_energy_kJ_per_mol": {"rev-vdW-DF2": 60.9, "r²SCAN-D4": 53.7, "r²SCAN+rVV10": 59.0, "PBE0-D4": 55.0, "range": "7.2 kJ/mol, 13% of their mean size"}, "enthalpy_at_298_K_kJ_per_mol": {"rev-vdW-DF2": 56.1, "r²SCAN-D4": 48.8, "r²SCAN+rVV10": 54.1, "PBE0-D4": 50.1, "range": "7.3 kJ/mol, 14% of their mean size"}, "entropy_at_298_K_and_1_bar_J_per_mol_K": 180, "zero_point_change_kJ_per_mol": -2.6}], "vapour_pressure_over_the_crystal": {"°C": [-75, -25, 25], "log10_Pa": {"r²SCAN-D4": [1.5, 4.1, 5.9], "r²SCAN+rVV10": [0.1, 3.0, 4.9], "PBE0-D4": [1.1, 3.9, 5.6]}, "K_at_which_it_is_133_Pa_(1_Torr)": {"rev-vdW-DF2": 239, "r²SCAN-D4": 208, "r²SCAN+rVV10": 230, "PBE0-D4": 214, "range": "31 K, 14% of their mean size"}}, "parts_of_the_first_static_energy_kJ_per_mol": {"parting_the_rigid_molecules_in_rev-vdW-DF2": 62.0, "their_relaxing_in_the_gas_in_rev-vdW-DF2": -1.1, "the_D4_term_of_r²SCAN-D4": 31.8, "the_D4_term_of_PBE0-D4": 54.5}, "in_rev-vdW-DF2": {"mean_bonds_Å": {"measured": {"Si–C": 1.864}, "relaxed_crystal": {"Si–C": 1.884}, "gas": {"Si–C": 1.884}}, "crystal": {"density_g_per_cm3": 1.142, "short_contacts_between_molecules_Å": {"Cl···H": 2.75, "H···H": 2.28, "C···H": 2.92}, "lowest_optical_modes_at_Γ_cm-1": "31 32 43 45 46 47 48 50 50 51 60 60", "space_group": "Pna2_1", "hall_symbol": "P 2c -2n", "cell_Å_and_degrees": [13.674, 6.285, 8.301, 90.0, 90.0, 90.0], "fractional_sites": "Cl 0.0939 0.2791 0.6606; Si 0.1473 0.1610 0.0096; C 0.1021 0.2226 0.2185; C 0.1486 0.8673 0.9687; C 0.2725 0.2746 0.9753; C 0.0555 0.2936 0.8698; H 0.1482 0.1464 0.3108; H 0.1029 0.3957 0.2407; H 0.0265 0.1656 0.2352; H 0.1672 0.8339 0.8419; H 0.0768 0.7962 0.9955; H 0.2039 0.7889 0.0451; H 0.2761 0.4445 0.0074; H 0.2943 0.2571 0.8481; H 0.3265 0.1887 0.0497; H 0.0460 0.4635 0.8972; H 0.9833 0.2165 0.8761"}, "gas": {"C4H11ClSi": {"search": "The learned potential OrbMol-v2 relaxed 16 shaken starts, with any groups turned, and no other isomer tried. DFT relaxed the shape that it has in the crystal's start, and the potential's lowest. They ended within 0.3 kJ/mol.", "dipole_D": 2.09, "symmetry_within_0.3_Å": {"symmetry_number": 1}, "lowest_modes_cm-1": "66 114 129 147 148 180 183 213 218 272 565 627", "structure_Å": "Cl -1.531 1.442 -0.585; Si 0.609 -0.577 0.252; C -0.692 -1.649 1.074; C 1.968 -1.641 -0.499; C 1.330 0.658 1.466; C -0.198 0.374 -1.182; H -0.262 -2.211 1.918; H -1.520 -1.036 1.462; H -1.115 -2.378 0.365; H 2.728 -1.027 -1.008; H 1.564 -2.355 -1.233; H 2.482 -2.223 0.283; H 0.548 1.323 1.862; H 2.098 1.287 0.988; H 1.802 0.143 2.317; H -0.645 -0.300 -1.928; H 0.519 1.027 -1.702"}}}, "run_times": ["r²SCAN single point on a molecule, to choose its spin, in VASP (17 atoms): 38 s on 16 vCPUs (AMD EPYC).", "rev-vdW-DF2 relaxation of a crystal and its cell in VASP (68 atoms): 181 s on 16 vCPUs (AMD EPYC).", "rev-vdW-DF2 force constants of a crystal by finite differences in VASP (136 atoms): 3,437 s on 16 vCPUs (AMD EPYC).", "phonons and free energies from the force constants, in Phonopy (68 atoms): 4 s on 4 vCPUs (AMD EPYC).", "single points on a crystal, up to r²SCAN+rVV10, in VASP (68 atoms): 115 s on 16 vCPUs (AMD EPYC).", "single points on a crystal, up to PBE0, in VASP (68 atoms): 583 s on 16 vCPUs (AMD EPYC).", "rev-vdW-DF2 single point on a molecule in its crystal's shape, in VASP (17 atoms): 52 s on 16 vCPUs (AMD EPYC).", "a search of a molecule's shapes, with the learned potential OrbMol-v2 (17 atoms): 17 s on 8 vCPUs (AMD EPYC).", "rev-vdW-DF2 relaxation of a molecule in VASP, 2 runs (17 atoms): 129 to 177 s each on 16 vCPUs (AMD EPYC).", "rev-vdW-DF2 force constants of a molecule by finite differences in VASP (17 atoms): 1,686 s on 16 vCPUs (AMD EPYC).", "single points on a molecule, up to r²SCAN+rVV10, in VASP (17 atoms): 177 s on 16 vCPUs (AMD EPYC).", "single points on a molecule, up to PBE0, in VASP (17 atoms): 133 s on 16 vCPUs (AMD EPYC)."]}